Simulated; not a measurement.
{"formula": "Na3Tm2InSe6", "space_group": "C2/m", "property": "point defect", "of": {"defect": "interstitial H"}, "method": {"name": "HSE06 supercell at one k-point, with the atoms held where r²SCAN+rVV10 left them after a search in PBEsol, and corrected for its size", "program": "VASP 6.6.1, with our DFT code for the band gap and the permittivities, and pydefect 0.10.1 for the correction", "known_error": "Hydrogen's levels were 0.09 eV from measured ones on average in eight semiconductors."}, "notes": ["Charges from +1 to −1 were calculated, in a supercell of 48 atoms whose images lie 10.8 Å apart. There, at one mean-value k-point, away from Γ, VASP relaxed twelve defect structures with PBEsol, and then, with r²SCAN+rVV10, the best at each charge that the defect held. A relaxation stops, often at its first step in the second functional, once it is predicted to gain under 4 meV more in the first or 8 meV in the second, and that gain is counted. One that runs out of steps may have up to 50 meV left. The size correction (after Kumagai and Oba) uses a static permittivity of 9.2 to 16.6 by axis.", "Only its likeliest places were calculated, so a lower one may have been missed. Only the nearest neighbours are listed, so longer bonds may be left out.", "The remaining notes are on the crystal's structure and ground state.", "Tm is calculated as trivalent, with its 4f electrons held in the core, so their moment and levels are left out. Its PAW file is pslibrary's, regenerated with an added f projector that was set by agreement with VASP.", "Tm's empty 4f level may really lie below the conduction band, and narrow the gap.", "The gap in r²SCAN+rVV10 is typically 20 to 30% too narrow, by our tests."], "values": {"host_band_gap_eV": 2.21, "stable_charges": [1, -1], "transition_levels": [{"charges": "+1/-1", "above_valence_band_eV": 1.73, "below_conduction_band_eV": 0.48}]}, "structure": {"cell": {"a": 6.973, "b": 12.076, "c": 7.272, "beta": 108.61}, "sites": [["Na", "2a", 0, 0, 0], ["Na", "4g", 0, 0.3342, 0], ["Tm", "4h", 0, 0.1667, 0.5], ["In", "2d", 0, 0.5, 0.5], ["Se", "4i", 0.247, 0, 0.7281], ["Se", "8j", 0.2409, 0.3353, 0.7289]], "relaxed_in": "r²SCAN+rVV10", "starting_structure": "a calculated one from the Alexandria database"}, "ground_state": {"method": "r²SCAN+rVV10", "program": "our DFT code", "energy_above_hull_meV_per_atom": 19, "magnetic_order_without_4f_moments": "none"}, "notes_on_the_results": {"notes": ["VASP then ran HSE06 on three of the defect's structures and on the perfect cell, with the atoms held. Those are the states that were stable in r²SCAN or might become so, and the hybrid hasn't tested any other charge. The valence-band top is the perfect cell's highest level, moved by r²SCAN's step from its k-point to the true top, and the gap of 2.2 eV is HSE06's by our DFT code. The 4f electrons of Tm are held in the core, so any band edge, level or trapping that they would bring is left out.", "As the Fermi level rises through the gap, the defect's charge goes from +1 to −1. (+1/−1) lies 1.73 eV above the valence-band top and 0.48 eV below the conduction-band bottom. It takes more than one electron at once (negative U), and there the charge 0 lies 0.16 eV higher.", "Counting from the valence-band top, the study from r²SCAN+rVV10's energies, in the same gap, has (+1/−1) at 1.62 eV.", "At a charge of +1, it has 1 Se at 1.49 Å. At a charge of −1, it has 2 Tm at 2.02 to 2.10 Å."]}, "run_times": {"this_property": ["Our DFT code, r²SCAN single point, 2 runs (12 atoms): 21 s (32 k-points) and 47 s (135 k-points) on 4 vCPUs (Intel Xeon).", "Our DFT code, r²SCAN single point with band energies (12 atoms, 32 k-points, bands at 84 k-points): 12 s on 16 vCPUs (AMD EPYC).", "Our DFT code, r²SCAN single point with band energies, 3 runs (12 atoms): from 13 s (32 k-points, bands at 11 k-points) to 25 s (84 k-points, bands at 4 k-points) on 4 vCPUs (Intel Xeon), summing to 57 s.", "Our DFT code, HSE06 single point with band energies (12 atoms, 36 k-points, bands at 2 k-points): 97 s on 16 vCPUs (AMD EPYC).", "Our DFT code, r²SCAN DFPT Γ-point phonons, permittivity and Born charges with their ground state (12 atoms, 60 k-points, 320-point k-mesh for the field's response in a reduced basis): 15 min on 16 vCPUs (Intel Xeon).", "pydefect, finite-size charge corrections, 14 runs: 1 to 3 s each on 4 vCPUs (AMD EPYC), summing to 32 s.", "Its runs, timed or not, include those on the perfect crystal, and the semilocal search for the defect's structures."]}}